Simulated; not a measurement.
{"formula": "Pd6PtGa", "space_group": "P4/mmm", "property": "relaxed structure and formation energy", "method": {"name": "r²SCAN", "program": "dft", "known_error": "On alloys and other crystals with few anions or none in our tests, it missed measured formation enthalpies by 0.05 eV per atom and volumes by 1.5% on average. Its competing phases and elements may have used any of our builds. Put on one zero, their energies agreed within 0.13 meV per atom in nine of ten, but about one magnetic run in fifty ended in another state."}, "notes": ["A learned potential took the relaxation's first steps, and DFT finished it. No distortion of lower symmetry was looked for, except any that an order of spins or orbitals brings, so the crystal may be unstable against one.", "The values with spin–orbit coupling rest on a further run, with no atom moved. All the others leave it out.", "The hull is built from a list of measured and predicted phases of these elements, in the same method. Most of those were relaxed by a learned potential and then loosely by DFT, which in a few left the potential's cell as it was.", "In our tests the cohesive energies of 22 transition metals missed by 0.4 eV per atom on average, and a compound carries its elements' errors in proportion.", "The states at the Fermi level are averaged over about 0.1 eV.", "A label such as Pd1 counts that element's sites, in the structure's order.", "The formation energy is relative to fcc Pd (ferromagnetic in r²SCAN, unlike the real metal; the moments lower that metal by about 10 meV per Pd atom), fcc Pt and α-Ga.", "Our list of phases has no other structure of this formula, so none was compared."], "values": {"formation_energy_eV_per_atom": -0.245, "energy_above_hull_meV_per_atom": 28, "cohesive_energy_eV_per_atom": 4.39, "band_gap_eV": 0.0, "states_at_fermi_level_per_eV_per_atom": 1.01, "unenhanced_sommerfeld_coefficient_mJ_per_K2_per_mol_of_atoms": 2.37, "density_g_per_cm3": 12.67, "volume_Å3_per_atom": 14.8, "magnetic_order": "none", "formation_energy_with_spin_orbit_eV_per_atom": -0.246, "band_gap_with_spin_orbit_eV": 0.0, "states_at_fermi_level_with_spin_orbit_per_eV_per_atom": 1.03, "dimensions_of_bonding": 3, "is_polar": false, "nearest_neighbours_Å": {"Pd–Ga": 2.71, "Pd–Pd": 2.71, "Pd–Pt": 2.77}, "neighbours": {"Pd1": "4 Pt at 2.77 Å and 8 Pd at 2.79 Å [cuboctahedron]", "Pd2": "8 Pd at 2.71 Å and 4 Ga at 2.77 Å [cuboctahedron]", "Pd3": "8 Pd (2 at 2.71, 4 at 2.77 and 2 at 2.79 Å), 2 Ga at 2.71 Å and 2 Pt at 2.79 Å [cuboctahedron]", "Pt": "12 Pd (4 at 2.77 and 8 at 2.79 Å) [cuboctahedron]", "Ga": "12 Pd (8 at 2.71 and 4 at 2.77 Å) [cuboctahedron]"}, "shortest_distances_of_other_pairs_Å": {"Pt–Ga": 3.85, "Pt–Pt": 3.92, "Ga–Ga": 3.92}, "lowest_mixture_of_other_formulas": [{"formula": "Pd5Ga", "space_group": "Pnma", "share_of_atoms": 0.75, "formation_energy_eV_per_atom": -0.351, "structure_is_by_analogy": true}, {"formula": "PdPt", "space_group": "R-3m", "share_of_atoms": 0.25, "formation_energy_eV_per_atom": -0.04, "structure_is_from": "the Materials Project"}], "energy_above_that_mixture_meV_per_atom": 28}, "structure": {"cell": {"a": 3.921, "c": 7.701}, "sites": [["Pd", "1a", 0, 0, 0], ["Pd", "1b", 0, 0, 0.5], ["Pd", "4i", 0, 0.5, 0.2575], ["Pt", "1c", 0.5, 0.5, 0], ["Ga", "1d", 0.5, 0.5, 0.5]], "relaxed_in": "r²SCAN", "before_relaxation": {"source": "a calculated one from the Alexandria database", "space_group": "P4/mmm", "cell": {"a": 3.945, "c": 7.828}, "sites": [["Pd", "1a", 0, 0, 0], ["Pd", "1b", 0, 0, 0.5], ["Pd", "4i", 0, 0.5, 0.2566], ["Pt", "1c", 0.5, 0.5, 0], ["Ga", "1d", 0.5, 0.5, 0.5]]}}, "notes_on_the_results": {"notes": ["The relaxed crystal is itself among the listed phases, one from Alexandria.", "No lower state came from starting with parallel or opposed spins. The first, coarse run had moments, which died in the relaxation."]}, "run_times": {"relaxation_and_ground_state": ["The learned potential PET-MAD, first guess at the structure, which DFT may not use (8 atoms): 14 s on 4 vCPUs (AMD EPYC).", "r²SCAN single point, 18 runs (8 atoms): from 8 s (294 k-points, light settings) to 20 s (294 k-points, spin-polarised, light settings) on 4 vCPUs (AMD EPYC), summing to 4.3 min.", "r²SCAN relaxation, 3 runs (8 atoms): from 10 s (300 k-points, spin-polarised, 4 steps) to 13 s (810 k-points, 5 steps) on 16 vCPUs (AMD EPYC), summing to 34 s.", "r²SCAN single point with band energies (8 atoms, 384 k-points, bands at 175 k-points): 18 s on 4 vCPUs (AMD EPYC).", "r²SCAN single point with density of states (8 atoms, 144 k-points, 1,152-point k-mesh for the density of states): 17 s on 4 vCPUs (AMD EPYC).", "r²SCAN+SOC single point with density of states (8 atoms, 144 k-points, 1,152-point k-mesh for the density of states): 18 s on 16 vCPUs (AMD EPYC).", "Together these used 34 vCPU-minutes."]}}